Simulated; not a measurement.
{"formula": "Cs3Sb2Cl9", "space_group": "P-3m1", "property": "infrared spectrum", "method": {"name": "r²SCAN+rVV10, from the harmonic vibrations at Γ and the Born charges, with the response to a field in r²SCAN", "program": "dft", "known_error": "In our tests of r²SCAN on 200 measured infrared and Raman lines of 41 crystals, half of the frequencies were within 1.6% and nine in ten within 7%, soft ones worst, but no intensity was compared with a measurement."}, "notes": ["By symmetry, the optical modes are 4A1g + 5Eg, seen in Raman spectra alone; 6A2u + 8Eu, seen in infrared spectra alone; and 2A1u + A2g, seen in neither.", "Only a few kinds of bond are examined in naming a mode's motion, so it may also stretch others.", "The lines are at their harmonic, transverse frequencies. Stability away from Γ wasn't calculated. Intensities are areas, averaged over directions and for a mole of the formula as it's written. A relative one has the largest as 100, and is null where symmetry forbids the line. Brackets give the direction of the field that is absorbed. Only the main shares of the kinetic energy are given.", "The values leave out spin–orbit coupling.", "The remaining notes are on the crystal's structure and ground state.", "The gap of a halide in r²SCAN+rVV10 is typically 25 to 35% too narrow, by our tests.", "With spin–orbit coupling a gap in r²SCAN+rVV10 is usually too narrow, so it needn't be nearer the real one than the gap without."], "values": {"infrared_active_lines": 14, "strongest_line_cm-1": 167, "its_intensity_km_per_mol": 1761, "total_intensity_km_per_mol": 3534, "highest_polar_longitudinal_frequency_cm-1": 292, "lines": [{"frequency_cm-1": 35, "symmetry": "A2u (∥ c)", "relative_intensity": 0, "raman_active": false, "kinetic_energy": "Cs 91%"}, {"frequency_cm-1": 36, "symmetry": "Eu (⊥ c)", "relative_intensity": 2, "raman_active": false, "kinetic_energy": "Cl 58%, Cs 42%"}, {"frequency_cm-1": 41, "symmetry": "Eg", "relative_intensity": null, "raman_active": true, "kinetic_energy": "Cs 76%, Cl 18%"}, {"frequency_cm-1": 43, "symmetry": "A1u", "relative_intensity": null, "raman_active": false, "kinetic_energy": "Cl 100%"}, {"frequency_cm-1": 47, "symmetry": "A1g", "relative_intensity": null, "raman_active": true, "kinetic_energy": "Cs 93%"}, {"frequency_cm-1": 51, "symmetry": "Eu (⊥ c)", "relative_intensity": 0, "raman_active": false, "kinetic_energy": "Cs 57%, Cl 43%"}, {"frequency_cm-1": 54, "symmetry": "Eu (⊥ c)", "relative_intensity": 7, "raman_active": false, "kinetic_energy": "Cs 56%, Sb 24%, Cl 20%"}, {"frequency_cm-1": 55, "symmetry": "Eg", "relative_intensity": null, "raman_active": true, "kinetic_energy": "Cl 72%, Cs 21%"}, {"frequency_cm-1": 58, "symmetry": "A2u (∥ c)", "relative_intensity": 4, "raman_active": false, "kinetic_energy": "Cs 65%, Cl 18%, Sb 16%"}, {"frequency_cm-1": 63, "symmetry": "A2g", "relative_intensity": null, "raman_active": false, "kinetic_energy": "Cl 100%"}, {"frequency_cm-1": 82, "symmetry": "Eu (⊥ c)", "relative_intensity": 0, "raman_active": false, "kinetic_energy": "Cl 98%"}, {"frequency_cm-1": 83, "symmetry": "A1u", "relative_intensity": null, "raman_active": false, "kinetic_energy": "Cl 100%"}, {"frequency_cm-1": 93, "symmetry": "A1g", "relative_intensity": null, "raman_active": true, "kinetic_energy": "Cl 53%, Sb 40%"}, {"frequency_cm-1": 96, "symmetry": "Eu (⊥ c)", "relative_intensity": 0, "raman_active": false, "kinetic_energy": "Cl 91%"}, {"frequency_cm-1": 103, "symmetry": "Eg", "relative_intensity": null, "raman_active": true, "kinetic_energy": "Cl 55%, Sb 43%"}, {"frequency_cm-1": 106, "symmetry": "A2u (∥ c)", "relative_intensity": 2, "raman_active": false, "kinetic_energy": "Cl 87%"}, {"frequency_cm-1": 118, "symmetry": "Eu (⊥ c)", "relative_intensity": 1, "raman_active": false, "kinetic_energy": "Cl 100%"}, {"frequency_cm-1": 124, "symmetry": "Eg", "relative_intensity": null, "raman_active": true, "kinetic_energy": "Cl 80%, Sb 19%"}, {"frequency_cm-1": 127, "symmetry": "A2u (∥ c)", "relative_intensity": 0, "raman_active": false, "kinetic_energy": "Cl 95%"}, {"frequency_cm-1": 143, "symmetry": "A1g", "relative_intensity": null, "raman_active": true, "kinetic_energy": "Cl 64%, Sb 35%"}, {"frequency_cm-1": 167, "symmetry": "Eu (⊥ c)", "relative_intensity": 100, "raman_active": false, "kinetic_energy": "Cl 70%, Sb 30%", "motion": "stretches Sb–Cl"}, {"frequency_cm-1": 194, "symmetry": "A2u (∥ c)", "relative_intensity": 54, "raman_active": false, "kinetic_energy": "Cl 67%, Sb 32%", "motion": "stretches Sb–Cl"}, {"frequency_cm-1": 248, "symmetry": "Eg", "relative_intensity": null, "raman_active": true, "kinetic_energy": "Cl 74%, Sb 26%", "motion": "stretches Sb–Cl"}, {"frequency_cm-1": 257, "symmetry": "Eu (⊥ c)", "relative_intensity": 25, "raman_active": false, "kinetic_energy": "Cl 89%", "motion": "stretches Sb–Cl"}, {"frequency_cm-1": 278, "symmetry": "A2u (∥ c)", "relative_intensity": 5, "raman_active": false, "kinetic_energy": "Cl 97%", "motion": "stretches Sb–Cl"}, {"frequency_cm-1": 300, "symmetry": "A1g", "relative_intensity": null, "raman_active": true, "kinetic_energy": "Cl 80%, Sb 20%", "motion": "stretches Sb–Cl"}]}, "structure": {"cell": {"a": 7.497, "c": 9.232}, "sites": [["Cs", "1a", 0, 0, 0], ["Cs", "2d", "1/3", "2/3", 0.3311], ["Sb", "2d", "1/3", "2/3", 0.8094], ["Cl", "3e", 0.5, 0, 0], ["Cl", "6i", 0.1714, 0.8286, 0.6611]], "relaxed_in": "r²SCAN+rVV10", "starting_structure": "a measured one from the Crystallography Open Database"}, "ground_state": {"method": "r²SCAN+rVV10", "program": "dft", "energy_above_hull_meV_per_atom": 0, "magnetic_order": "none"}, "notes_on_the_results": {"notes": ["The Born charges, as means over directions and each element's atoms, are 1.30 for Cs, 4.41 for Sb and −1.42 for Cl. A line's dipole needn't follow from the mean Born charges, since their principal values run from 0.91 to 1.51 for Cs and from −3.59 to −0.60 for Cl.", "The remaining notes are on the crystal's structure and ground state.", "The crystal's relaxation began in space group P321 with 14 atoms in the primitive cell, and ended within 0.03 Å of the higher symmetry of space group P-3m1."]}, "run_times": {"this_property": ["r²SCAN+rVV10 finite-difference Γ-point phonons with their ground state (14 atoms, 36 k-points): 2.0 min on 16 vCPUs (Intel Xeon).", "r²SCAN DFPT permittivity and Born charges with their ground state (14 atoms, 36 k-points, further k-points of its own for the field's response): 32 s on 16 vCPUs (AMD EPYC).", "Together these used 40 vCPU-minutes."]}}